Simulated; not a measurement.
{"formula": "Cu3O2(BO3)", "space_group": "P2_1/c", "property": "electric field gradients and quadrupole couplings", "method": {"name": "r²SCAN", "program": "dft", "known_error": "In our tests on 74 crystals, none a known magnet or with a U, 83 quadrupole couplings lay typically 10% from the measured ones, but small ones can be far off, and in four salts with nearly degenerate d orbitals Fe's Mössbauer splittings were mostly 1.6 to 3 times too large."}, "notes": ["The gradients are for atoms at rest. Vzz is the tensor's principal value of largest size. A coupling is the size of eQVzz/h, for the isotope's tabulated quadrupole moment Q (Stone, IAEA, INDC(NDS)-0833, 2021). A site's number counts its element's sites in the structure's order.", "The gradients are those of the magnetic state, whose order, uneven filling of the orbitals or slight distortion can give a site a gradient or an asymmetry that the structure's symmetry forbids. Where it makes a site's atoms differ, the largest is given. An NQR line leaves out the hyperfine field of that order, which would split it.", "The remaining notes are on the crystal's structure and ground state.", "r²SCAN can choose the wrong magnetic order, or give one to a crystal that really has none."], "caution": "Some of these results are doubtful; see the notes after them.", "values": {"sites": {"Cu1": {"Vzz_1e21_V_per_m2": -13.6, "asymmetry": 0.1, "Vzz_axis": "at 87° to its shortest bond (to O)", "isotope": "63Cu", "quadrupole_coupling_size_MHz": 72.4, "highest_NQR_line_MHz": 36.3}, "Cu2": {"Vzz_1e21_V_per_m2": -10.1, "asymmetry": 0.14, "Vzz_axis": "at 86° to its shortest bond (to O)", "isotope": "63Cu", "quadrupole_coupling_size_MHz": 53.6, "highest_NQR_line_MHz": 26.9}, "Cu3": {"Vzz_1e21_V_per_m2": -10.1, "asymmetry": 0.06, "Vzz_axis": "at 87° to its shortest bond (to O)", "isotope": "63Cu", "quadrupole_coupling_size_MHz": 53.9, "highest_NQR_line_MHz": 27.0}, "Cu4": {"Vzz_1e21_V_per_m2": -10.7, "asymmetry": 0.43, "Vzz_axis": "at 87° to its shortest bond (to O)", "isotope": "63Cu", "quadrupole_coupling_size_MHz": 57.1, "highest_NQR_line_MHz": 29.5}, "B": {"Vzz_1e21_V_per_m2": 2.48, "asymmetry": 0.05, "isotope": "11B", "quadrupole_coupling_size_MHz": 2.44, "highest_NQR_line_MHz": 1.22}, "O1": {"Vzz_1e21_V_per_m2": -7.96, "asymmetry": 0.51, "isotope": "17O", "quadrupole_coupling_size_MHz": 4.93, "highest_NQR_line_MHz": 1.41}, "O2": {"Vzz_1e21_V_per_m2": 6.41, "asymmetry": 0.98, "isotope": "17O", "quadrupole_coupling_size_MHz": 3.97, "highest_NQR_line_MHz": 1.05}, "O3": {"Vzz_1e21_V_per_m2": -5.83, "asymmetry": 0.63, "isotope": "17O", "quadrupole_coupling_size_MHz": 3.61, "highest_NQR_line_MHz": 1.02}, "O4": {"Vzz_1e21_V_per_m2": -6.87, "asymmetry": 0.64, "isotope": "17O", "quadrupole_coupling_size_MHz": 4.25, "highest_NQR_line_MHz": 1.19}, "O5": {"Vzz_1e21_V_per_m2": -6.36, "asymmetry": 0.89, "isotope": "17O", "quadrupole_coupling_size_MHz": 3.94, "highest_NQR_line_MHz": 1.06}}}, "structure": {"cell": {"a": 3.261, "b": 9.351, "c": 11.868, "beta": 93.62}, "sites": [["Cu", "2a", 0, 0, 0], ["Cu", "2d", 0.5, 0, 0.5], ["Cu", "4e", 0.0924, 0.0218, 0.2755], ["Cu", "4e", 0.3936, 0.7325, 0.6231], ["B", "4e", 0.3557, 0.7373, 0.3702], ["O", "4e", 0.013, 0.5831, 0.6434], ["O", "4e", 0.2065, 0.128, 0.4116], ["O", "4e", 0.307, 0.6725, 0.2671], ["O", "4e", 0.3368, 0.6587, 0.4672], ["O", "4e", 0.4408, 0.618, 0.872]], "relaxed_in": "r²SCAN", "starting_structure": "a calculated one from the Materials Project"}, "ground_state": {"method": "r²SCAN", "program": "dft", "energy_above_hull_meV_per_atom": 24, "magnetic_order": "antiferromagnetic"}, "notes_on_the_results": {"notes": ["By Löwdin's projections, Cu1's d orbitals hold 9.22 electrons, and dxy + dx²−y² − (dxz + dyz)/2 − dz² is −0.66, with z along the axis of Vzz; Cu3's d orbitals hold 9.28 electrons, and dxy + dx²−y² − (dxz + dyz)/2 − dz² is −0.58, with z along the axis of Vzz; Cu4's d orbitals hold 9.23 electrons, and dxy + dx²−y² − (dxz + dyz)/2 − dz² is −0.53, with z along the axis of Vzz. These counts move charge from anions to cations, so they compare only between sites with like neighbours, and to about 0.03 electron. A positive imbalance makes Vzz more positive, but uneven p orbitals, which aren't counted, often outweigh it.", "Where the asymmetry is near 1, Vzz's sign and axis say little.", "The remaining notes are on the crystal's structure and ground state.", "Without a U, the gap in r²SCAN of a compound with moments on an open d shell can be several times too narrow."]}, "run_times": {"this_property": ["r²SCAN single point with electric field gradients (36 atoms, 108 k-points, spin-polarised): 2.3 min on 16 vCPUs (AMD EPYC).", "r²SCAN single point (36 atoms, 108 k-points, spin-polarised): 2.6 min on 16 vCPUs (AMD EPYC).", "Together these used 79 vCPU-minutes."]}}